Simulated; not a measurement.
{"formula": "BiInO3", "space_group": "Pnma", "property": "Seebeck coefficient against doping and temperature", "of": {"carriers": "holes"}, "method": {"name": "Boltzmann equation at a constant relaxation time, on r²SCAN's bands with spin–orbit coupling", "program": "The DFT code and BoltzTraP2 26.3.1", "known_error": "In our only tests with gaps over 1 eV in r²SCAN, on three oxides and TiCoSb, whose gaps reach 2.2 eV, it fell short of all 14 measured coefficients, typically by a third. Our checks add no k-points between the lines that a note describes, so a value can occasionally be off by several times what they show, above all where many bands cross near an edge, as in a supercell."}, "notes": ["Each mass is that of one parabolic band with as many holes and the same conductivity or Seebeck coefficient.", "The values without an axis are for grains of all orientations side by side.", "While one sign of carrier conducts, the coefficient depends on how the relaxation time changes with energy, and not on its length. The second set of values has scattering in proportion to the density of states, which in doped crystals missed measurements by more, nearly always falling short, and sometimes had the wrong sign.", "Doping only moves the Fermi level in the static crystal's bands, which is crude at 10²¹ per cm³. Phonon drag and polarons are left out, and whether the crystal can be so doped or so heated isn't calculated.", "The remaining notes are on the crystal's structure and ground state.", "A real form can lie above another if it is made at high pressure or temperature. DFT can also misrank two forms, as r²SCAN puts rutile above anatase, and hcp Co above bcc.", "With spin–orbit coupling a gap in r²SCAN is usually too narrow, so it needn't be nearer the real one than the gap without."], "caution": "Some of these results are doubtful; see the notes after them.", "structure": {"cell": {"a": 6.038, "b": 8.125, "c": 5.6}, "sites": [["Bi", "4c", 0.0409, 0.25, 0.4881], ["In", "4a", 0, 0, 0], ["O", "4c", 0.4548, 0.25, 0.6327], ["O", "8d", 0.1842, 0.5576, 0.6701]], "relaxed_in": "r²SCAN", "starting_structure": "a calculated one from the Materials Project"}, "values": {"net_doping_per_cm3": [1e+18, 1e+19, 1e+20, 1e+21], "seebeck_coefficient_microvolt_per_K": {"300 K": [697, 499, 303, 128], "600 K": [785, 586, 389, 198], "900 K": [824, 626, 427, 231]}, "seebeck_coefficient_with_scattering_by_density_of_states_microvolt_per_K": {"300 K": [648, 450, 255, 84], "600 K": [741, 543, 346, 162], "900 K": [793, 595, 397, 206]}, "seebeck_coefficient_by_axis_microvolt_per_K": {"a": {"300 K": [678, 480, 284, 109], "600 K": [771, 572, 375, 189], "900 K": [817, 619, 421, 227]}, "b": {"300 K": [724, 526, 329, 148], "600 K": [802, 603, 405, null], "900 K": [null, null, null, null]}, "c": {"300 K": [698, 500, 305, 129], "600 K": [781, 583, 385, 193], "900 K": [820, 621, 423, 227]}}, "conductivity_over_relaxation_time_1e18_per_ohm_m_s": {"300 K": [0.0084, 0.083, 0.82, 7.4], "600 K": [0.0069, 0.069, 0.69, 6.5], "900 K": [0.006, 0.06, 0.6, 5.8]}, "conductivity_over_relaxation_time_by_axis_1e18_per_ohm_m_s": {"a": {"300 K": [0.011, 0.11, 1.1, 8.5], "600 K": [0.0079, 0.079, 0.78, 7.0], "900 K": [0.0066, 0.066, 0.65, 6.1]}, "b": {"300 K": [0.0078, 0.078, 0.78, 8.1], "600 K": [0.0078, 0.078, 0.78, null], "900 K": [null, null, null, null]}, "c": {"300 K": [0.0062, 0.062, 0.62, 5.6], "600 K": [0.0052, 0.051, 0.51, 4.8], "900 K": [0.0044, 0.044, 0.44, 4.2]}}, "fermi_level_below_the_valence_band_top_eV": {"300 K": [-0.15, -0.09, -0.03, 0.06], "600 K": [-0.35, -0.23, -0.11, 0.02], "900 K": [-0.58, -0.4, -0.22, -0.03]}, "conductivity_mass_in_electron_masses": {"300 K": [3.4, 3.4, 3.4, 3.8], "600 K": [4.1, 4.1, 4.1, 4.3], "900 K": [4.7, 4.7, 4.7, 4.9]}, "seebeck_mass_in_electron_masses": {"300 K": [4.9, 4.9, 4.9, 4.9], "600 K": [4.8, 4.8, 4.8, 4.7], "900 K": [4.3, 4.3, 4.3, 4.2]}, "highest_power_factor_over_relaxation_time_1e10_W_per_m_K2_s": {"300 K": 12, "600 K": 26, "900 K": 31}, "doping_at_that_power_factor_per_cm3": {"300 K": 8e+20, "600 K": 1e+21, "900 K": 1e+21}, "seebeck_coefficient_at_that_power_factor_microvolt_per_K": {"300 K": 146, "600 K": 198, "900 K": 231}, "gap_of_these_bands_eV": 2.72}, "ground_state": {"method": "r²SCAN", "program": "dft", "energy_above_hull_meV_per_atom": 36, "magnetic_order": "none"}, "notes_on_the_results": {"notes": ["The bands have a gap of 2.72 eV, against a gap of 3.00 eV without spin–orbit coupling.", "Within 0.3 eV of their top, the valence bands have maxima at a point near k = (0, 0, 0.17) (2 valleys) and at the zone-boundary point k = (0, 0.5, 0.5) (one valley, 0.09 eV lower). Here k is in the reciprocal axes of the conventional cell. Valleys with a barrier of under 15 meV between them count as one. Where two bands cross, the interpolation can make the crossing look like a valley.", "The sums count the calculated bands' states within 1.2 eV of the band edges, with BoltzTraP2's limit on the Fermi function's argument (fd._FD_XMAX) set to 60. For the second set, our script finds the mean squared velocity at each energy in bins of 0.005 meV, on up to eight randomly shifted k-meshes.", "BoltzTraP2 interpolated the bands from 393 k-points that symmetry leaves distinct, and misses further points near the edges by about 1 meV. The crystal's lattice planes lie up to 8.1 Å apart, so each k-point near a band edge was put on a line of 16 across the zone, at right angles to those planes. As a check, the sums were repeated with lines of half as many, and with a Fourier series that is smoother from one line to the next, each time with other random shifts. That changes the given tables of Seebeck coefficients and conductivities by 5% or less, with a coefficient's size taken as at least 86 μV/K and at most 500. Any that it changes by over 5%, or doesn't give, is null, as is an axis's coefficient wherever its conductivity is. So is any mass or power factor that rests on one, or itself changes by over 10%, or whose best doping isn't settled.", "The highest power factor is sought among the dopings of 10¹⁷ to 10²¹ per cm³ that give the coefficient the carriers' own sign, and leave the Fermi level within 0.5 eV of the gap. At 600 and 900 K it is still rising at one of those limits.", "The remaining notes are on the crystal's structure and ground state.", "Another structure of this formula, one from the Materials Project in space group Pna2_1, lies 8 meV per atom below the crystal.", "Without spin–orbit coupling, a wide gap in r²SCAN of an oxide of Bi is typically within about 10% of the measured edge of absorption."]}, "run_times": {"this_property": ["r²SCAN+SOC single point with band energies, 5 runs (20 atoms, 36 k-points): from 20 s (bands at 21 k-points) to 1.8 min (bands at 122 k-points) on 16 vCPUs, summing to 5.0 min.", "BoltzTraP2, band interpolation and Boltzmann transport, 3 runs (20 atoms, 10 bands): from 9 s (235 irreducible k-points) to 12 s (393 irreducible k-points) on 4 vCPUs (AMD EPYC), summing to 32 s.", "BoltzTraP2, band interpolation and search for valleys (20 atoms, 10 bands, 155 irreducible k-points): 4 s on 4 vCPUs (AMD EPYC).", "Together these used 82 vCPU-minutes."]}}